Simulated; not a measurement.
{"formula": "SbS2", "space_group": "C2/m", "property": "phonon spectrum", "method": {"name": "harmonic phonons by finite displacements in r²SCAN+rVV10", "program": "Our DFT code for the forces and phonopy 4.13 for the interpolation, with our own scripts for the force constants and sums", "known_error": "In our tests of r²SCAN, 11 of 136 crystals with a measured structure had an imaginary mode, and in 7 crystals whose lowest mode was at 20i to 73i cm⁻¹, VASP's lay within 9 cm⁻¹ of it."}, "notes": ["The force constants are from frozen waves at 6 distinct wavevectors, on a superlattice that is at least 7 Å across.", "The LO–TO splitting is from Born charges and ε∞ found by perturbation theory in our DFT code with r²SCAN.", "The zone's boundary is listed only where a wave doubles the cell.", "The dispersion's lines are in the reciprocal axes of the conventional cell, and run from Γ up to the wave that doubles the primitive cell. A point with * is interpolated, which is least sure for the lowest branches, and can make a real mode imaginary. At ζ = 0 the longitudinal modes have their shift for that direction. On a superlattice under 10 Å across, a low mode with * can be off by half or more, as one was in our test of HfVGe.", "A negative frequency is an imaginary one.", "Wavevectors q are in the reciprocal axes of the conventional cell.", "The values leave out spin–orbit coupling.", "The remaining notes are on the crystal's structure and ground state.", "Without spin–orbit coupling, a narrow gap in r²SCAN+rVV10 of a compound of Sb, Te, Hg or Tl can be too wide as well as too narrow."], "caution": "Some of these results are doubtful; see the notes after them.", "structure": {"cell": {"a": 13.69, "b": 3.926, "c": 5.507, "beta": 109.3}, "sites": [["Sb", "4i", 0.1413, 0, 0.2554], ["S", "4i", 0.2185, 0, 0.7258], ["S", "4i", 0.4944, 0, 0.6824]], "relaxed_in": "r²SCAN+rVV10", "starting_structure": "a calculated one from the Alexandria database"}, "values": {"has_imaginary_modes": true, "most_imaginary_frequency_cm-1": -41, "most_imaginary_at": "q = (1/2, 1/2, 1/2)", "highest_frequency_cm-1": 479, "optical_frequencies_at_gamma_cm-1": [45, 46, 93, 116, 141, 184, 194, 194, 206, 220, 241, 243, 314, 337, 479], "frequencies_at_zone_boundary_cm-1": {"q = (1/2, 1/2, 1/2)": [-41, 37, 81, 88, 93, 114, 131, 150, 176, 179, 201, 207, 210, 221, 225, 334, 334, 471], "q = (1/2, 1/2, 0)": [-29, 34, 78, 87, 87, 115, 131, 142, 174, 179, 204, 207, 209, 223, 230, 327, 327, 469], "q = (0, 0, 1/2)": [26, 41, 44, 70, 70, 97, 124, 137, 184, 196, 200, 202, 217, 237, 246, 333, 346, 478], "q = (1, 0, 0)": [28, 31, 52, 53, 81, 121, 137, 142, 148, 187, 201, 214, 218, 238, 264, 331, 338, 479], "q = (1, 0, 1/2)": [28, 38, 42, 49, 106, 128, 142, 146, 148, 190, 200, 205, 215, 233, 257, 332, 341, 478]}, "dispersion_cm-1": {"(ζ, 0, 0)": {"ζ = 0": [0, 0, 0, 45, 46, 93, 134, 141, 184, 194, 206, 220, 220, 241, 262, 329, 337, 479], "ζ = 1/4*": [14, 14, 23, 39, 64, 91, 133, 140, 182, 192, 206, 217, 221, 240, 262, 329, 337, 479], "ζ = 1/2*": [21, 28, 36, 44, 86, 93, 129, 139, 174, 189, 206, 214, 221, 239, 263, 330, 338, 479], "ζ = 3/4*": [25, 33, 41, 56, 81, 122, 124, 138, 162, 187, 203, 213, 219, 238, 263, 331, 338, 479], "ζ = 1": [28, 31, 52, 53, 81, 121, 137, 142, 148, 187, 201, 214, 218, 238, 264, 331, 338, 479]}, "(0, ζ, 0)": {"ζ = 0": [0, 0, 0, 46, 93, 116, 141, 184, 184, 194, 206, 220, 232, 241, 243, 314, 337, 479], "ζ = 1/4*": [31, 47, 63, 96, 97, 115, 123, 154, 182, 190, 197, 218, 219, 231, 238, 316, 334, 474], "ζ = 1/2*": [-15, 32, 80, 90, 98, 110, 119, 148, 171, 181, 200, 202, 215, 223, 231, 327, 327, 469], "ζ = 3/4*": [42, 49, 74, 80, 103, 114, 124, 154, 174, 183, 194, 211, 212, 229, 243, 322, 335, 474], "ζ = 1": [28, 31, 52, 53, 81, 121, 137, 142, 148, 187, 201, 214, 218, 238, 264, 331, 338, 479]}, "(0, 0, ζ)": {"ζ = 0": [0, 0, 0, 45, 46, 93, 122, 141, 184, 194, 195, 206, 220, 241, 243, 337, 338, 479], "ζ = 1/8*": [11, 13, 27, 46, 49, 95, 122, 140, 184, 194, 196, 206, 219, 238, 245, 334, 342, 479], "ζ = 1/4*": [21, 24, 46, 49, 57, 99, 123, 137, 184, 195, 198, 204, 218, 236, 247, 332, 345, 478], "ζ = 3/8*": [25, 36, 45, 65, 66, 99, 123, 136, 184, 195, 199, 203, 218, 236, 247, 332, 346, 478], "ζ = 1/2": [26, 41, 44, 70, 70, 97, 124, 137, 184, 196, 200, 202, 217, 237, 246, 333, 346, 478]}}, "density_of_states": {"bin_width_cm-1": 25, "percent_of_modes": [1, 9, 5, 9, 10, 8, 4, 12, 16, 7, 1, 0, 2, 10, 0, 0, 0, 0, 3, 2], "percent_imaginary": 1.3}, "mean_frequency_cm-1": null, "zero_point_energy_meV_per_atom": null, "vibrational_entropy_J_per_K_mol_atoms": null, "isochoric_heat_capacity_J_per_K_mol_atoms": null}, "ground_state": {"method": "r²SCAN+rVV10", "program": "our DFT code", "energy_above_hull_meV_per_atom": 27, "magnetic_order": "none"}, "notes_on_the_results": {"notes": ["There are imaginary modes at 2 of the 6 wavevectors that were calculated. The lowest calculated mode is 41i cm⁻¹ at q = (1/2, 1/2, 1/2). It has 88% of its kinetic energy on Sb and 12% on S, and moves the atoms mostly along a. Sb moves furthest. So the crystal would distort at 0 K, unless zero-point motion prevents it. Heat can make such a structure stable, which harmonic phonons can't show.", "The optical frequencies at Γ are without the shift of the longitudinal modes, which takes none above the highest.", "The sums over the modes don't count as values, since they need every mode to be real. With every imaginary mode, which is 1.3% of all, taken as a real one of the same size, the sums over the zone give a mean frequency of 183 cm⁻¹, a zero-point energy of 34.0 meV per atom, and at 298 K an entropy of 34.7 and a heat capacity of 23.0 J/(K·mol of atoms). The lowest gap in the spectrum runs from 269 to 314 cm⁻¹.", "The remaining notes are on the crystal's structure and ground state.", "Another structure of this formula, one built by analogy with a form of BiS₂, in space group C2/m too but with its atoms arranged differently, lies 20 meV per atom below the crystal."]}, "run_times": {"this_property": ["Our DFT code, r²SCAN+rVV10 single point, 13 runs (6 atoms, 192 k-points): 14 to 23 s each on 4 vCPUs (AMD EPYC), summing to 3.7 min.", "Our DFT code, r²SCAN+rVV10 single point, 36 runs (12 atoms, 96 k-points): 7 to 18 s each on 16 vCPUs, summing to 6.4 min.", "Our DFT code, r²SCAN DFPT permittivity and Born charges with their ground state (6 atoms, 200 k-points, 968-point k-mesh for the density and further k-points of its own for the field's response): 39 s on 16 vCPUs (AMD EPYC).", "phonopy, phonon spectrum and thermal properties from given force constants (6 atoms): 2 s on 4 vCPUs (Intel Xeon).", "phonopy, phonon density of states from given force constants (6 atoms): 2 s on 4 vCPUs (Intel Xeon).", "phonopy, phonon dispersion from given force constants (6 atoms): 1 s on 4 vCPUs (Intel Xeon).", "Together these used 2.1 vCPU-hours."]}}